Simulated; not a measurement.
{"formula": "Ti6ON5", "space_group": "C2/m", "property": "optical response and colour of a metal", "method": {"name": "r²SCAN", "program": "dft", "known_error": "In our tests on 21 metals, its reflectance near 633 nm missed the measured one by 4 percentage points in the median, but by 19 to 28 in copper, TiN and AuAl₂, and in an earlier test by 38 in VN."}, "notes": ["The spectrum is that of independent particles, without local fields or spin–orbit coupling. The free electrons' damping isn't calculated, but taken as 0.1 eV. The transitions between bands are smeared by 0.1 eV, and their lifetimes, which would smooth peaks and dips, are left out.", "A reflectance is a flat surface's at normal incidence, and the colour is that of its mirror reflection in daylight. They and ε are means over polarisations. The film is free-standing and has that mean ε, and the sunlight is AM1.5G. The sphere is far smaller than the wavelength, and a value for a range is a mean over photon energy.", "The lowest plasmon is taken as the first energy at which ε₁ rises through zero with an ε₂ under 2, or under 5 if that zero is sharp. The strongest peak of energy loss can lie far higher. Over 8 eV ε₁ often grazes zero, so the plasmon can be many eV wide, and another zero could have counted. Its energy hasn't been tested against measurement."], "structure": {"cell": {"a": 5.196, "b": 9.009, "c": 5.193, "beta": 109.44}, "sites": [["Ti", "4i", 0.2597, 0, 0.7338], ["Ti", "8j", 0.2391, 0.3261, 0.743], ["O", "2a", 0, 0, 0], ["N", "2d", 0, 0.5, 0.5], ["N", "4g", 0, 0.3343, 0], ["N", "4h", 0, 0.1641, 0.5]], "relaxed_in": "r²SCAN", "starting_structure": "a calculated one from the Alexandria database"}, "values": {"unscreened_plasma_energy_of_free_electrons_eV": 4.88, "least_unscreened_plasma_energy_over_polarisations_eV": 4.03, "polarisation_of_plasmon_and_onset": "in the direction in which the crystal conducts best", "lowest_plasmon_eV": 12.44, "interband_onset_eV": null, "reflectance_percent": {"450 nm": 56, "550 nm": 74, "633 nm": 80, "650 nm": 80}, "permittivity_at_633_nm": {"ε1": -13, "ε2": 6.7}, "interband_ε2": {"0.5 eV": 101, "0.75 eV": 74, "1 eV": 41, "1.25 eV": 21, "1.5 eV": 13, "2 eV": 6.0, "3 eV": 2.7, "5 eV": 4.6}, "plasmonic_quality_−ε1/ε2_at_633_nm": 2.0, "colour_CIELAB": {"L*": 89, "a*": -1, "b*": 15, "C*": 16}, "sunlight_absorbed_by_an_opaque_piece_percent": 24, "daylight_through_a_10_nm_film_percent": 51, "width_of_hyperbolic_range_eV": 0.0, "absorption_of_a_small_sphere_in_water_um2_per_um3": {"400 to 700 nm": 48, "700 to 1350 nm": 2.6}, "mean_interband_ε2_from_800_to_2500_nm": 46}, "ground_state": {"method": "r²SCAN", "program": "dft", "energy_above_hull_meV_per_atom": 3, "magnetic_order": "none"}, "notes_on_the_results": {"notes": ["The free electrons' plasma energy is 4.88 eV (5.3 along b, 5.2 along a and 4.0 perpendicular to the ab plane). The plasmon is given for light polarised in the direction in which the crystal conducts best. That polarisation's ε₁ first rises through zero at 3.25 eV, but with an ε₂ of 2.2 that is too damped to count as a plasmon. With such a loss a zero counts only if its width is under a fifth of its energy, and this one's width is 0.75 eV. The lowest zero that is sharp, or has little loss, is the plasmon at 12.44 eV.", "Up to 8 eV, the mean ε₂ of the transitions between bands has a local peak of 9.0 at 6.0 eV. For light polarised in the direction in which the crystal conducts best, the ε₂ of the transitions between bands is already over 1 at 0.3 eV, the lowest energy that is looked at, so no onset is given. A clear window, in which it stays under 1 just above the plasmon, is looked for only where the plasmon lies under 5 eV.", "Between 0.5 and 5 eV, a small sphere of it in water absorbs with its most prominent peak at 2.79 eV, where its cross-section for each volume is 93 μm² per μm³ and ε is −2.9 + 2.9i for the polarisation that absorbs most. The sphere's plasmon needs ε₁ near −3.5 and a small ε₂.", "From 7.86 eV to 8 eV, the highest that is looked at, ε₁ is negative for one polarisation and positive for another, and that is the widest of several such stretches. But to count as hyperbolic it has to be larger in size than ε₂ in both, and no such range is 0.05 eV wide. Within that stretch it comes nearest at 7.92 eV, where ε is −0.03 + 7.4i at 6° from c and 0.83 + 7.4i along b."]}, "run_times": {"this_property": ["r²SCAN single point with independent-particle optics (12 atoms, 525 k-points, 70 empty bands): 20 min on 16 vCPUs (AMD EPYC)."]}}